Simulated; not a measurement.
{"title": "Co-reactant's ligand exchange, on α-cristobalite SiO₂(101) with 4.9 single silanols per nm²: first RuCp₂ binds at O–H and loses Cp as CpH; and in this step H₂O replaces the grafted group's Cp with OH, releasing CpH, helped by one H₂O from the gas, which passes the proton on", "sort": "co-reactant's ligand exchange", "process": "Steps of this sort occur in a co-reactant's half-cycle of atomic layer deposition. These molecules and this surface are one of many combinations that were calculated for comparison, and need not be a working process.", "equation": "O–Ru(C₅H₅)* + H₂O + H₂O → O–Ru(OH)* + CpH + H₂O", "notation": "A star marks what is bound to the surface. The atoms before a grafted atom count the surface's hydrogens that its ligands have taken, and it may be bonded to more. Cp is cyclopentadienyl. Energies from the gas include the helping molecule's own adsorption.", "surface": "α-cristobalite SiO₂(101) with 4.9 single silanols per nm², carrying the product of O–H* + RuCp₂ → O–Ru(C₅H₅)* + CpH. Its Ru atom is bonded to one O and one OH of the face's own", "molecules": ["RuCp₂, bis(cyclopentadienyl)ruthenium", "H₂O, water", "CpH, cyclopentadiene"], "series": [{"series": "on α-cristobalite SiO₂(101) with 4.9 single silanols per nm²: first M(C₅H₅)₂ binds at O–H and loses Cp as CpH; and in this step H₂O replaces the grafted group's Cp with OH, releasing CpH, helped by one H₂O from the gas, which passes the proton on", "what_changes": "the central atom M", "here": "Ru"}, {"series": "on α-cristobalite SiO₂(101) with 4.9 single silanols per nm²: first RuCp₂ binds at O–H and loses Cp as CpH; and in this step H₂O replaces the grafted group's Cp with OH, releasing CpH, with or without a helper, whose own adsorption counts in energies from the gas", "what_changes": "the helping molecule", "here": "one H₂O from the gas, which passes the proton on"}], "method": {"slab": "The slab was cut from the bulk crystal, with two sheets of tetrahedra. Its lowest layers are held at the bulk's places, and their cut bonds are capped with H. Its top was annealed with the learned potential PET-MAD-S 1.6, and r²SCAN+rVV10 then chose among several forms. The cell has r²SCAN+rVV10's own lattice constants. For this record DFT relaxed all but the 40 held atoms of the slab's 122 (RuSi₃₂C₅H₂₀O₆₄), in a periodic cell of 12.86 by 12.86 Å at 99° (1.63 nm²) that is 25 Å high.", "dft": "Plane-wave PAW DFT in our DFT code, with a cutoff of 540 eV (around which the plane waves fade out), the Γ point alone, Gaussian smearing of 0.01 eV and a dipole correction. Each gas is one molecule in a box, at the same cutoff. Structures were converged on r²SCAN+rVV10's own forces, to 0.03 eV/Å unless a doubt says otherwise, by our optimiser, in which a learned potential only chooses the next point. Each energy is then a single point with a search for lower electronic states, magnetic ones included. The values in HSE06-D3(BJ), rev-vdW-DF2, RPBE and ωB97M-V are such single points on r²SCAN+rVV10's structures, and not those methods' own minima or saddles. RPBE has no dispersion term, so can put a state that dispersion binds, as it does a large adsorbed molecule, far too high.", "search": "Paths were searched with the potential PET-MAD (PET-MAD-S 1.6, learned from r²SCAN without spin), with D3(BJ) added. From 2 choices of reacting atoms it relaxed 196 poses with the bonds half made, tried to climb from 10 of them to saddles, and drove the bonds from 20 other starts, and found 11 paths, repeats included. A second learned potential made 74 further searches for saddles and relaxed 200 poses of the adsorbed gas. 3 of the lowest paths were then tried in DFT. A path, or another reaction altogether, may exist.", "zero_point_terms": "They are harmonic, from the vibrations of 17 atoms at and around the reacting bonds, with all the others held. Each is for r²SCAN+rVV10's own states, and needn't suit a method whose value is between others.", "warnings": "The optimiser's points go through the program's interface for dynamics, which can warn of a trajectory's energy whenever the search jumps to an unrelated structure. A real change of electronic state at a given structure shows against its single point, and is then listed as a doubt."}, "known_errors": ["This sort of step missed our check against measurements. Against 4 measured apparent activation energies, of silanes with silica's OH and of water with Al–CH₃, with zero-point terms added, r²SCAN+rVV10 was off by 0.27 eV on average (31% of their mean size), and too low in 2. On the same structures the error was 0.26 eV (30%) in HSE06-D3(BJ), 0.28 eV (33%) in rev-vdW-DF2, 0.48 eV (56%) in RPBE. Of 5 differences over 0.3 eV between those cases, r²SCAN+rVV10 had the right sign in 3, and was off by 0.45 eV (55%) on average. One reference was measured in supercritical CO₂, and one is our slope through two measured rates. No barrier of a metal precursor, or on a nitride, was checked. As a rough test of energies, one molecule's ligand exchanges in r²SCAN+rVV10 released this share of a whole cycle's measured heat, which includes the film's condensation: 72% for Al₂O₃.", "In 97 random steps of this kind, searched with one potential, a second search with twice the tries found a path more than 0.1 eV lower, or one with no barrier, in 16, where barriers averaged 0.9 eV. Three slower ones hadn't ended, and neither search can find a mechanism that wasn't among its routes.", "On our structures, mostly of non-metals, VASP's single points repeated 133 of r²SCAN+rVV10's barriers to 0.008 eV on average (1% of their mean size), and 159 reaction energies to 0.012 eV (1%). A finer k-mesh moved such values by under 0.01 eV on average (under 1%), and by 0.17 eV at most.", "Energies are electronic ones, extrapolated to no smearing, with no zero-point, thermal or entropy terms and no spin–orbit coupling. They hold for this slab and coverage, and the slab's size wasn't varied for this case."], "reacting_bonds": {"where_the_product's_search_began": "at the grafted Ru, with H₂O passing the proton on", "bonds_to_form": ["H124–O126", "H127–C113", "Ru112–O123"], "bonds_to_break": ["O126–H127", "O123–H124"], "bonds_free_to_break_or_stay": ["Ru112–C113", "Ru112–C114", "Ru112–C115", "Ru112–C116", "Ru112–C117"]}, "outcome": "No path for this step was found, so the barrier is unknown. One search ended thus: “The search hadn't ended after 540 DFT calculations.” The surface after the step is the product that the potential put first, relaxed by DFT. The lowest product found is another.", "values": [{"quantity": "barrier", "definition": "No path was found.", "eV": null}, {"quantity": "adsorption energy", "definition": "The energy of the adsorbed complex less that of the reactants apart. It's negative where the gas binds, before it reacts. Only places near the reacting sites were searched.", "eV": {"r²SCAN+rVV10": -1.75, "HSE06-D3(BJ)": -1.57, "rev-vdW-DF2": -1.55, "RPBE": -0.67, "ωB97M-V": -1.61}, "agreement": "The slab's 4 methods with dispersion agree on the sign, and span 0.20 eV, or 11% of r²SCAN+rVV10's value. RPBE, without dispersion, has the same sign as r²SCAN+rVV10.", "zero_point_term_to_add_eV": {"r²SCAN+rVV10": 0.2}}, {"quantity": "reaction energy", "definition": "The energy of the products apart less that of the reactants apart. It's negative where the step releases energy.", "eV": {"r²SCAN+rVV10": 2.61, "HSE06-D3(BJ)": 2.57, "rev-vdW-DF2": 2.88, "RPBE": 2.56, "ωB97M-V": 2.44}, "agreement": "The slab's 4 methods with dispersion agree on the sign, and span 0.44 eV, or 17% of r²SCAN+rVV10's value. RPBE, without dispersion, has the same sign as r²SCAN+rVV10.", "zero_point_term_to_add_eV": {"r²SCAN+rVV10": 0.0}}, {"quantity": "reaction energy to the lowest product found", "definition": "The same equation's energy, to the lowest product of a separate search over sites and conformers, which a learned potential proposed and DFT relaxed. No path to that product was calculated. This case's series take this value. Its route or site, before it relaxed: at the grafted Ru, with H₂O passing the proton on. In it Ru112 is bonded to O98 and O123; O123 is bonded to H125 and Ru112. Its total moment in r²SCAN+rVV10 is 4.0 μB, unlike that of the surface after the step.", "eV": {"r²SCAN+rVV10": 2.2, "HSE06-D3(BJ)": 2.18, "rev-vdW-DF2": 2.71, "RPBE": 2.13, "ωB97M-V": 2.29}, "agreement": "The slab's 4 methods with dispersion agree on the sign, and span 0.53 eV, or 24% of r²SCAN+rVV10's value. RPBE, without dispersion, has the same sign as r²SCAN+rVV10."}], "states": {"about": "All of these are r²SCAN+rVV10's, unless a key names another method. An atom's number is its place in the cell, and a bonded neighbour is any atom within about 1.3 times the sum of the covalent radii, which at a saddle can be a mere contact. Energies count from the surface before the step, with any arriving gas far away. Stiff vibrations are the harmonic ones above 1300 cm⁻¹, of the atoms around the reacting bonds alone. Atoms' moments are Hirshfeld's. A slab's gap and edges are those of the whole thin slab at its k-points, surface states and underside included, so they aren't the material's own. Where a molecule has no bound empty level, its LUMO is a state of its box. The dipole is the whole cell's, and is positive where its positive end is on top.", "in_order": [{"state": "the surface before the step", "is": "a minimum", "lengths_Å": {"Ru112–C113": 2.08, "Ru112–C114": 2.08, "Ru112–C115": 2.08, "Ru112–C116": 2.11, "Ru112–C117": 2.13}, "bonded_neighbours_Å": {"Ru112": "O98 2.06, O104 2.29, C113 2.08, C115 2.08, C114 2.08, C116 2.11, C117 2.13", "C113": "H118 1.08, C117 1.44, C114 1.44, Ru112 2.08", "C114": "H119 1.08, C115 1.43, C113 1.44, Ru112 2.08", "C115": "H120 1.08, C114 1.43, C116 1.45, Ru112 2.08", "C116": "H121 1.08, C117 1.42, C115 1.45, Ru112 2.11", "C117": "H122 1.08, C116 1.42, C113 1.44, Ru112 2.13"}, "bader_charges_e": {"Ru112": 0.86, "C113": -0.08, "C114": -0.09, "C115": -0.09, "C116": -0.1, "C117": -0.1}, "gap_eV": {"r²SCAN+rVV10": 2.28, "HSE06-D3(BJ)": 3.66}, "band_edges_from_the_vacuum_eV": {"r²SCAN+rVV10": {"highest_filled": -4.69, "lowest_empty": -2.41}, "HSE06-D3(BJ)": {"highest_filled": -5.5, "lowest_empty": -1.84}}, "dipole_e_Å": 0.3}, {"state": "the first arriving gas", "is": "a molecule of H₂O", "lengths_Å": {"O123–H124": 0.96}, "stiff_vibrations_per_cm": [1642, 3811, 3913], "bonded_neighbours_Å": {"O123": "H124 0.96, H125 0.96", "H124": "O123 0.96"}, "bader_charges_e": {"O123": -1.13, "H124": 0.57}, "homo_lumo_gap_eV": {"r²SCAN+rVV10": 7.22, "HSE06-D3(BJ)": 7.97}}, {"state": "the second arriving gas", "is": "a molecule of H₂O", "lengths_Å": {"O126–H127": 0.96}, "stiff_vibrations_per_cm": [1642, 3811, 3913], "bonded_neighbours_Å": {"O126": "H127 0.96, H128 0.96", "H127": "O126 0.96"}, "bader_charges_e": {"O126": -1.13, "H127": 0.57}, "homo_lumo_gap_eV": {"r²SCAN+rVV10": 7.22, "HSE06-D3(BJ)": 7.97}}, {"state": "the adsorbed complex", "is": "a minimum off the path, the lowest that was found with the gas whole, which may lie at another site", "energy_eV": -1.75, "lengths_Å": {"H124–O126": 3.8, "O126–H127": 1.02, "O123–H124": 0.96, "O123–Ru112": 2.21, "H127–O98": 1.55}, "bonded_neighbours_Å": {"O98": "Si74 1.59, Ru112 2.15", "Ru112": "C115 2.09, C114 2.09, C117 2.10, C113 2.10, C116 2.11, O98 2.15, O123 2.21, O104 2.38", "O123": "H124 0.96, H125 0.99, Ru112 2.21", "H124": "O123 0.96", "O126": "H128 0.96, H127 1.02", "H127": "O126 1.02"}, "bader_charges_e": {"O98": -1.53, "Ru112": 0.94, "O123": -1.19, "H124": 0.59, "O126": -1.24, "H127": 0.66, "sum over the atoms from the gas": 0.05}, "gap_eV": {"r²SCAN+rVV10": 2.83, "HSE06-D3(BJ)": 4.16}, "dipole_e_Å": 0.58}, {"state": "the surface after the step", "is": "a minimum", "lengths_Å": {"Ru112–O123": 1.94}, "stiff_vibrations_per_cm": [3802], "bonded_neighbours_Å": {"Ru112": "O123 1.94, O98 2.04, O105 2.24, O104 2.28", "O123": "H125 0.96, Ru112 1.94"}, "bader_charges_e": {"Ru112": 1.16, "O123": -1.13}, "moments_muB": {"cell": 2.0, "Ru112": 1.72, "O123": 0.12}, "gap_eV": {"r²SCAN+rVV10": 1.3, "HSE06-D3(BJ)": 2.96}, "band_edges_from_the_vacuum_eV": {"r²SCAN+rVV10": {"highest_filled": -4.07, "lowest_empty": -2.77}, "HSE06-D3(BJ)": {"highest_filled": -5.1, "lowest_empty": -2.15}}, "dipole_e_Å": 0.03, "other_bonds_since_the_reactants": "O105–Ru112 formed"}, {"state": "the first leaving gas", "is": "a molecule of C₅H₆", "lengths_Å": {"H127–C113": 1.1}, "bonded_neighbours_Å": {"C113": "H118 1.10, H127 1.10, C114 1.50, C117 1.50", "C114": "H119 1.08, C115 1.35, C113 1.50", "C115": "H120 1.08, C114 1.35, C116 1.46", "C116": "H121 1.08, C117 1.35, C115 1.46", "C117": "H122 1.08, C116 1.35, C113 1.50", "H127": "C113 1.10"}, "bader_charges_e": {"C113": 0.02, "C114": -0.05, "C115": -0.04, "C116": -0.04, "C117": -0.05, "H127": 0.03}, "homo_lumo_gap_eV": {"r²SCAN+rVV10": 4.15, "HSE06-D3(BJ)": 5.0}}, {"state": "the second leaving gas", "is": "a molecule of H₂O", "lengths_Å": {"H124–O126": 0.96}, "stiff_vibrations_per_cm": [1642, 3812, 3912], "bonded_neighbours_Å": {"H124": "O126 0.96", "O126": "H124 0.96, H128 0.96"}, "bader_charges_e": {"H124": 0.57, "O126": -1.13}, "homo_lumo_gap_eV": {"r²SCAN+rVV10": 7.22, "HSE06-D3(BJ)": 7.97}}]}, "structures": {"about": "Positions in Å of the reacting groups and the atoms that hold them, with the vacuum along +z. The slab is periodic in its plane, so two bonded atoms may be printed a cell apart. The minima and saddles are r²SCAN+rVV10's.", "the surface before the step": "O98 1.57 11.57 13.70; O104 4.60 11.65 14.17; O105 0.96 14.55 14.08; Ru112 2.74 10.75 15.19; C113 2.75 8.79 15.85; C114 1.46 9.38 16.07; C115 1.65 10.50 16.93; C116 3.05 10.59 17.26; C117 3.73 9.51 16.61; H118 2.97 7.95 15.21; H119 0.53 9.05 15.63; H120 0.88 11.19 17.26; H121 3.51 11.35 17.88; H122 4.78 9.30 16.65", "the surface after the step": "O98 1.57 11.43 13.75; O104 4.56 11.69 14.23; O105 1.27 14.70 14.29; Ru112 2.69 12.98 14.47; O123 3.54 14.47 15.36; H125 4.45 14.39 15.65"}, "run_times": ["search for the lowest product with the learned potential PET-MAD and D3(BJ), 2 runs (128 to 133 atoms): 625 to 969 s each on 16 vCPUs (AMD EPYC).", "first guesses at the step's saddles with the learned potential PET-MAD and D3(BJ), 3 runs (128 to 133 atoms): 411 to 436 s each on 16 vCPUs (AMD EPYC, Intel Xeon).", "relaxations with a learned potential, and not DFT, 3 runs (114 to 128 atoms): 41 to 67 s each on one shared H100.", "checks of the proposed structures with the learned potential PET-MAD and D3(BJ), 3 runs (128 to 133 atoms): 57 to 121 s each on 8 vCPUs (AMD EPYC).", "r²SCAN+rVV10 relaxation in our DFT code, with the learned potential PET-MAD choosing the steps, 21 runs (112 to 128 atoms): 32 to 1,375 s each on 16 vCPUs (AMD EPYC, Intel Xeon).", "r²SCAN+rVV10 single point in our DFT code, with a search for lower electronic states, 21 runs (112 to 128 atoms): 43 to 499 s each on 16 vCPUs (AMD EPYC, Intel Xeon, Intel Xeon Platinum 8259CL).", "r²SCAN+rVV10 relaxation of a molecule in our DFT code, with the learned potential PET-MAD choosing the steps, 5 runs (3 to 21 atoms): 12 to 71 s each on 8 vCPUs (AMD EPYC, Intel Xeon).", "r²SCAN+rVV10 single point of a molecule in our DFT code, with a search for lower electronic states, 5 runs (3 to 21 atoms): 15 to 118 s each on 8 vCPUs (AMD EPYC, Intel Xeon).", "search for the step's paths with the learned potential PET-MAD and D3(BJ) (128 atoms): 7,278 s on 16 vCPUs (AMD EPYC).", "searches for saddles and their ends with a learned potential, and not DFT, 2 runs (128 atoms): 11 to 764 s each on one shared H100.", "r²SCAN+rVV10 search for saddles and their ends in our DFT code, with the learned potential PET-MAD choosing the steps (128 atoms): 8,746 s on 16 vCPUs (Intel Xeon).", "rev-vdW-DF2 single point in our DFT code, with a search for lower electronic states, 4 runs (114 to 128 atoms): 58 to 268 s each on 16 vCPUs (AMD EPYC, Intel Xeon).", "RPBE single point in our DFT code, with a search for lower electronic states, 4 runs (114 to 128 atoms): 56 to 71 s each on 16 vCPUs (AMD EPYC, Intel Xeon).", "HSE06-D3(BJ) single point in our DFT code, with a search for lower electronic states, 3 runs (114 to 128 atoms): 209 to 1,039 s each on 16 vCPUs (AMD EPYC, Intel Xeon).", "ωB97M-V single point in our DFT code, with a search for lower electronic states, 2 runs (114 atoms): 1,437 to 1,978 s each on 16 vCPUs (AMD EPYC).", "rev-vdW-DF2 single point of a molecule in our DFT code, with a search for lower electronic states, 3 runs (3 to 11 atoms): 11 to 18 s each on 8 vCPUs (AMD EPYC).", "RPBE single point of a molecule in our DFT code, with a search for lower electronic states, 3 runs (3 to 11 atoms): 6 to 9 s each on 8 vCPUs (AMD EPYC).", "HSE06-D3(BJ) single point of a molecule in our DFT code, with a search for lower electronic states, 3 runs (3 to 11 atoms): 10 to 20 s each on 8 vCPUs (AMD EPYC).", "ωB97M-V single point of a molecule in our DFT code, with a search for lower electronic states, 3 runs (3 to 11 atoms): 34 to 69 s each on 8 vCPUs (AMD EPYC).", "HSE06-D3(BJ) single point in our DFT code, with a search for lower electronic states (122 atoms): 20 s on one H200.", "ωB97M-V single point in our DFT code, with a search for lower electronic states (122 atoms): 55 s on one H200.", "r²SCAN+rVV10 force constants by finite differences in our DFT code, 3 runs (114 to 128 atoms): 602 to 1,365 s each on 16 vCPUs (AMD EPYC, Intel Xeon).", "r²SCAN+rVV10 force constants by finite differences in our DFT code, 3 runs (3 to 11 atoms): 35 to 309 s each on 8 vCPUs (AMD EPYC, Intel Xeon).", "a run of our DFT code that needed more memory (128 atoms): 1,901 s on 16 vCPUs (Intel Xeon).", "ωB97M-V single point in our DFT code, with a search for lower electronic states (128 atoms): 1,311 s on 32 vCPUs (AMD EPYC 9755)."]}